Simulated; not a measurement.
{"series": "CCHCC* → CHC* + C2*, on the clean faces of conductors", "what_changes": "the face", "about": "These values are gathered from the members' own records, and the series may have further members that aren't given here. A pair of members is compared in the methods that have both. The methods disagree on it if two put it in opposite orders, each by more than any stated margin, and it's otherwise too close to tell if one is within that margin. Signs are counted likewise. A percentage is null where the mean size is within the margin. Agreement between methods doesn't show that they're right.", "quantities": [{"quantity": "the reaction's energy, in eV", "methods_and_checks": ["Plane-wave PAW DFT. rev-vdW-DF2 made the structures and vibrations, from starts that learned potentials proposed, and r²SCAN+rVV10, optB88-vdW and RPBE are single points on those structures. optB88-vdW is close kin to rev-vdW-DF2, so their agreement shows little, and RPBE has no dispersion, so it binds large fragments too weakly. A star marks what is adsorbed. Each fragment is alone in its cell on a clean face, where a film that grows is crowded and rough. Energies are electronic, with no zero-point energy unless they say so. Against 9 binding energies of H, O and small molecules on Ru, Rh and Ir, derived from measurements, the mean absolute error was 0.33 eV (29% of the mean size) in rev-vdW-DF2, 0.49 (43%) in r²SCAN+rVV10, 0.33 (29%) in optB88-vdW and 0.29 (25%) in RPBE. In rev-vdW-DF2, all of them were too strong. RPBE's error is mostly that of NH₃ and two alkanes, which it binds too weakly or not at all. In rev-vdW-DF2, 7 differences between them of over 0.2 eV (0.61 on average) were 25% off, and 100% had the right sign. So rev-vdW-DF2 missed our pass mark (0.2 eV and 25%, with differences under 50% off and 85% right in sign). Trends between faces are barely tested. No measured case had a halogen, a precursor or a large ligand, or was on Mo or a compound."], "members": [{"member": "Co(0001)", "note": "CCHCC* changes the cell's moment by -3.0 μB in rev-vdW-DF2, but by -1.0 in r²SCAN+rVV10, so their magnetic states may differ.", "rev-vdW-DF2": 0.23, "r²SCAN+rVV10": 0.07, "optB88-vdW": 0.24, "RPBE": 0.28}, {"member": "CoAl(110)", "note": "C2* had the program's warning on its electronic state: unconfirmed nonmagnetic state.", "rev-vdW-DF2": 0.45, "r²SCAN+rVV10": 0.42, "optB88-vdW": 0.37, "RPBE": 0.64}, {"member": "Ir(100)", "rev-vdW-DF2": 0.15, "r²SCAN+rVV10": 0.13, "optB88-vdW": 0.12, "RPBE": 0.13}, {"member": "Ir(211)", "rev-vdW-DF2": -0.91, "r²SCAN+rVV10": -1.04, "optB88-vdW": -0.81, "RPBE": -0.86}, {"member": "IrAl(110)", "rev-vdW-DF2": -0.16, "r²SCAN+rVV10": -0.38, "optB88-vdW": -0.18, "RPBE": -0.03}, {"member": "Mo(110)", "rev-vdW-DF2": -1.02, "r²SCAN+rVV10": -1.19, "optB88-vdW": -1.03, "RPBE": -1.01}, {"member": "PtSi(011)", "rev-vdW-DF2": 1.48, "r²SCAN+rVV10": 1.42, "optB88-vdW": 1.41, "RPBE": 1.15}, {"member": "Ru(10-15)", "rev-vdW-DF2": -0.98, "r²SCAN+rVV10": -1.09, "optB88-vdW": -0.95, "RPBE": -0.92}, {"member": "W(110)", "rev-vdW-DF2": -1.31, "r²SCAN+rVV10": -1.62, "optB88-vdW": -1.29, "RPBE": -1.33}], "agreement": {"margin": 0.05, "all methods but RPBE": {"on_each_member's_sign": {"agree": 9, "disagree": 0}, "on_each_pair's_order": {"agree": 33, "disagree": 1, "too_close_to_tell": 2}}, "all methods": {"on_each_member's_sign": {"agree": 8, "disagree": 0, "too_close_to_tell": 1}, "on_each_pair's_order": {"agree": 33, "disagree": 1, "too_close_to_tell": 2}}, "r²SCAN+rVV10 against rev-vdW-DF2": {"on_each_member's_sign": {"agree": 9, "disagree": 0}, "on_each_pair's_order": {"agree": 33, "disagree": 1, "too_close_to_tell": 2}, "mean_difference": -0.134, "mean_absolute_difference_as_percent_of_the_mean_size": 18.1, "mean_absolute_difference_in_changes_between_members_as_percent_of_their_mean_size": 10.5}, "optB88-vdW against rev-vdW-DF2": {"on_each_member's_sign": {"agree": 9, "disagree": 0}, "on_each_pair's_order": {"agree": 35, "disagree": 0, "too_close_to_tell": 1}, "mean_difference": -0.00556, "mean_absolute_difference_as_percent_of_the_mean_size": 5.5, "mean_absolute_difference_in_changes_between_members_as_percent_of_their_mean_size": 6.0}, "RPBE against rev-vdW-DF2": {"on_each_member's_sign": {"agree": 8, "disagree": 0, "too_close_to_tell": 1}, "on_each_pair's_order": {"agree": 35, "disagree": 0, "too_close_to_tell": 1}, "mean_difference": 0.0133, "mean_absolute_difference_as_percent_of_the_mean_size": 12.9, "mean_absolute_difference_in_changes_between_members_as_percent_of_their_mean_size": 14.3}}}, {"quantity": "the barrier, as the rise from the reactants to the highest of them, the top and the products, in eV", "methods_and_checks": ["Plane-wave PAW DFT. rev-vdW-DF2 made the structures and vibrations, from starts that learned potentials proposed, and r²SCAN+rVV10, optB88-vdW and RPBE are single points on those structures. optB88-vdW is close kin to rev-vdW-DF2, so their agreement shows little, and RPBE has no dispersion, so it binds large fragments too weakly. A star marks what is adsorbed. Each fragment is alone in its cell on a clean face, where a film that grows is crowded and rough. Energies are electronic, with no zero-point energy unless they say so. Against 15 barriers of small molecules on Ru, Rh, Ir and NiAl, derived from measurements (three are those of functionals that match molecular beams, one of them RPBE), the mean absolute error was 0.41 eV (46% of the mean size) in rev-vdW-DF2, 0.50 (55%) in r²SCAN+rVV10, 0.35 (39%) in optB88-vdW and 0.16 (18%) in RPBE. On average rev-vdW-DF2 put the 7 from the gas 0.56 eV (77%) too low, the 5 splittings on the surface 0.29 eV (31%) too low and the 3 recombinations 0.28 eV (22%) too high. In rev-vdW-DF2, 29 differences between them of over 0.2 eV (0.87 on average) were 58% off, and 86% had the right sign. So rev-vdW-DF2 missed our pass mark (0.2 eV and 25%, with differences under 50% off and 85% right in sign). RPBE met it. Trends between faces are barely tested. No measured case had a halogen, a precursor or a large ligand, or was on Mo or a silicide."], "members": [{"member": "Co(0001)", "note": "CCHCC* changes the cell's moment by -3.0 μB in rev-vdW-DF2, but by -1.0 in r²SCAN+rVV10, so their magnetic states may differ. The top changes the cell's moment by -3.0 μB in rev-vdW-DF2, but by -0.9 in r²SCAN+rVV10, so their magnetic states may differ.", "rev-vdW-DF2": 1.18, "r²SCAN+rVV10": 1.17, "optB88-vdW": 1.2, "RPBE": 1.25}, {"member": "CoAl(110)", "note": "C2* had the program's warning on its electronic state: unconfirmed nonmagnetic state.", "rev-vdW-DF2": 1.19, "r²SCAN+rVV10": 1.09, "optB88-vdW": 1.22, "RPBE": 1.32}, {"member": "Ir(100)", "rev-vdW-DF2": 1.47, "r²SCAN+rVV10": 1.5, "optB88-vdW": 1.43, "RPBE": 1.49}, {"member": "Ir(211)", "rev-vdW-DF2": 1.07, "r²SCAN+rVV10": 1.11, "optB88-vdW": 1.05, "RPBE": 0.93}, {"member": "IrAl(110)", "rev-vdW-DF2": 1.13, "r²SCAN+rVV10": 1.1, "optB88-vdW": 1.13, "RPBE": 1.24}, {"member": "Mo(110)", "rev-vdW-DF2": 0.3, "r²SCAN+rVV10": 0.23, "optB88-vdW": 0.34, "RPBE": 0.37}, {"member": "PtSi(011)", "rev-vdW-DF2": 2.1, "r²SCAN+rVV10": 2.14, "optB88-vdW": 2.08, "RPBE": 2.03}, {"member": "Ru(10-15)", "rev-vdW-DF2": 0.58, "r²SCAN+rVV10": 0.62, "optB88-vdW": 0.61, "RPBE": 0.67}, {"member": "W(110)", "rev-vdW-DF2": 0.26, "r²SCAN+rVV10": 0.16, "optB88-vdW": 0.31, "RPBE": 0.33}], "agreement": {"margin": 0.05, "all methods but RPBE": {"on_each_member's_sign": {"agree": 9, "disagree": 0}, "on_each_pair's_order": {"agree": 30, "disagree": 0, "too_close_to_tell": 6}}, "all methods": {"on_each_member's_sign": {"agree": 9, "disagree": 0}, "on_each_pair's_order": {"agree": 30, "disagree": 1, "too_close_to_tell": 5}}, "r²SCAN+rVV10 against rev-vdW-DF2": {"on_each_member's_sign": {"agree": 9, "disagree": 0}, "on_each_pair's_order": {"agree": 30, "disagree": 0, "too_close_to_tell": 6}, "mean_difference": -0.0178, "mean_absolute_difference_as_percent_of_the_mean_size": 5.0, "mean_absolute_difference_in_changes_between_members_as_percent_of_their_mean_size": 10.3}, "optB88-vdW against rev-vdW-DF2": {"on_each_member's_sign": {"agree": 9, "disagree": 0}, "on_each_pair's_order": {"agree": 33, "disagree": 0, "too_close_to_tell": 3}, "mean_difference": 0.01, "mean_absolute_difference_as_percent_of_the_mean_size": 2.7, "mean_absolute_difference_in_changes_between_members_as_percent_of_their_mean_size": 5.5}, "RPBE against rev-vdW-DF2": {"on_each_member's_sign": {"agree": 9, "disagree": 0}, "on_each_pair's_order": {"agree": 33, "disagree": 0, "too_close_to_tell": 3}, "mean_difference": 0.0389, "mean_absolute_difference_as_percent_of_the_mean_size": 8.3, "mean_absolute_difference_in_changes_between_members_as_percent_of_their_mean_size": 14.4}}}]}